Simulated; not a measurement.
{"formula": "InSbSe", "space_group": "Cm", "property": "infrared spectrum", "method": {"name": "r²SCAN+rVV10, from the harmonic vibrations at Γ and the Born charges, with the response to a field in r²SCAN", "program": "dft", "known_error": "In our tests of r²SCAN on 200 measured infrared and Raman lines of 41 crystals, half of the frequencies were within 1.6% and nine in ten within 7%, soft ones worst, but no intensity was compared with a measurement."}, "notes": ["By symmetry, the optical modes are 10A′ + 5A″, seen in both Raman and infrared spectra.", "Only a few kinds of bond are examined in naming a mode's motion, so it may also stretch others.", "The lines are at their harmonic, transverse frequencies. Stability away from Γ wasn't calculated. Intensities are areas, averaged over directions and for a mole of the formula as it's written. A relative one has the largest as 100. Brackets give the direction of the field that is absorbed. Only the main shares of the kinetic energy are given.", "The values leave out spin–orbit coupling.", "The remaining notes are on the crystal's structure and ground state.", "The gap in r²SCAN+rVV10 is typically 20 to 30% too narrow, by our tests."], "values": {"infrared_active_lines": 15, "strongest_line_cm-1": 171, "its_intensity_km_per_mol": 114, "total_intensity_km_per_mol": 325, "highest_polar_longitudinal_frequency_cm-1": 221, "lines": [{"frequency_cm-1": 34, "symmetry": "A′ (⊥ b)", "relative_intensity": 0, "raman_active": true, "kinetic_energy": "Sb 49%, In 34%, Se 18%"}, {"frequency_cm-1": 46, "symmetry": "A″ (∥ b)", "relative_intensity": 0, "raman_active": true, "kinetic_energy": "Sb 61%, In 25%"}, {"frequency_cm-1": 59, "symmetry": "A″ (∥ b)", "relative_intensity": 0, "raman_active": true, "kinetic_energy": "In 66%, Se 33%"}, {"frequency_cm-1": 71, "symmetry": "A′ (⊥ b)", "relative_intensity": 3, "raman_active": true, "kinetic_energy": "Sb 47%, In 39%"}, {"frequency_cm-1": 86, "symmetry": "A′ (⊥ b)", "relative_intensity": 0, "raman_active": true, "kinetic_energy": "Se 53%, In 46%"}, {"frequency_cm-1": 129, "symmetry": "A′ (⊥ b)", "relative_intensity": 9, "raman_active": true, "kinetic_energy": "Sb 52%, Se 42%"}, {"frequency_cm-1": 148, "symmetry": "A′ (⊥ b)", "relative_intensity": 6, "raman_active": true, "kinetic_energy": "Sb 49%, Se 41%"}, {"frequency_cm-1": 162, "symmetry": "A″ (∥ b)", "relative_intensity": 2, "raman_active": true, "kinetic_energy": "Sb 98%"}, {"frequency_cm-1": 168, "symmetry": "A′ (⊥ b)", "relative_intensity": 80, "raman_active": true, "kinetic_energy": "Se 51%, In 42%", "motion": "stretches In–Se"}, {"frequency_cm-1": 171, "symmetry": "A″ (∥ b)", "relative_intensity": 100, "raman_active": true, "kinetic_energy": "Se 60%, In 39%", "motion": "stretches In–Se"}, {"frequency_cm-1": 179, "symmetry": "A″ (∥ b)", "relative_intensity": 15, "raman_active": true, "kinetic_energy": "Se 66%, In 33%", "motion": "stretches In–Se"}, {"frequency_cm-1": 183, "symmetry": "A′ (⊥ b)", "relative_intensity": 0, "raman_active": true, "kinetic_energy": "Sb 96%"}, {"frequency_cm-1": 192, "symmetry": "A′ (⊥ b)", "relative_intensity": 0, "raman_active": true, "kinetic_energy": "In 53%, Se 43%", "motion": "stretches In–Se"}, {"frequency_cm-1": 209, "symmetry": "A′ (⊥ b)", "relative_intensity": 36, "raman_active": true, "kinetic_energy": "Se 50%, In 41%", "motion": "stretches In–Se"}, {"frequency_cm-1": 214, "symmetry": "A′ (⊥ b)", "relative_intensity": 30, "raman_active": true, "kinetic_energy": "In 55%, Se 35%", "motion": "stretches In–Se and In–Sb"}]}, "structure": {"cell": {"a": 15.952, "b": 4.063, "c": 6.801, "beta": 114.14}, "sites": [["In", "2a", 0, 0, 0], ["In", "2a", 0.4903, 0, 0.4518], ["Sb", "2a", 0.1882, 0, 0.2714], ["Sb", "2a", 0.6816, 0, 0.5589], ["Se", "2a", 0.4206, 0, 0.7426], ["Se", "2a", 0.8943, 0, 0.2162]], "relaxed_in": "r²SCAN+rVV10", "starting_structure": "a calculated one from the Alexandria database"}, "ground_state": {"method": "r²SCAN+rVV10", "program": "dft", "energy_above_hull_meV_per_atom": 29, "magnetic_order": "none"}, "notes_on_the_results": {"notes": ["The Born charges, as means over directions and each element's atoms, are 2.21 for In, −0.07 for Sb and −2.14 for Se. A line's dipole needn't follow from the mean Born charges, since their principal values run from 1.11 to 3.02 for In, from −0.48 to 0.52 for Sb and from −3.01 to −1.41 for Se."]}, "run_times": {"this_property": ["r²SCAN+rVV10 finite-difference Γ-point phonons with their ground state (6 atoms, 80 k-points): 59 s on 16 vCPUs (AMD EPYC).", "r²SCAN DFPT permittivity and Born charges with their ground state (6 atoms, 80 k-points, 675-point k-mesh for the density and further k-points of its own for the field's response): 1.9 min on 16 vCPUs (AMD EPYC).", "Together these used 46 vCPU-minutes."]}}